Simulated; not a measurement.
{"formula": "KNiF3", "space_group": "Pm-3m", "property": "effective masses", "method": {"name": "r²SCAN+U without spin–orbit coupling or phonons, as the bare bands' conductivity masses, averaged over each edge's carriers at 300 K", "program": "The DFT code and BoltzTraP2 26.3.1"}, "notes": ["The distance to the next band is the least at one k-point, among the states within 0.1 eV of the edge.", "The moments are held in their order, which a real crystal may have lost at 300 K. Another order, even of nearly the same energy, can halve or double a heavy mass.", "These masses can depend strongly on the U, and with the same U two codes differed by a quarter in one of our tests. Real carriers in such a crystal may hop as small polarons, which are left out.", "The remaining notes are on the crystal's structure and ground state.", "In our tests on five chlorides and bromides, the gap in r²SCAN with a U was up to 1.5 eV too narrow. We have tested no fluoride, whose gap may be several eV too narrow.", "r²SCAN+U can choose the wrong magnetic order, or give one to a crystal that really has none."], "caution": "Some of these results are doubtful; see the notes after them.", "structure": {"cell": {"a": 4.016}, "sites": [["K", "1a", 0, 0, 0], ["Ni", "1b", 0.5, 0.5, 0.5], ["F", "3c", 0, 0.5, 0.5]], "relaxed_in": "r²SCAN+U (U = 2.4 eV on Ni)", "starting_structure": "a measured one from the Crystallography Open Database"}, "values": {"electron_mass_mₑ": 2.6, "electron_density_of_states_mass_mₑ": 5.0, "effective_density_of_conduction_states_at_300_K_per_cm3": 2.8e+20, "distance_to_the_next_conduction_band_of_its_spin_eV": 0.35, "hole_mass_mₑ": 15, "hole_density_of_states_mass_mₑ": 42, "effective_density_of_valence_states_at_300_K_per_cm3": 6.7e+21, "distance_to_the_next_valence_band_of_its_spin_eV": 0.0}, "ground_state": {"method": "r²SCAN+U", "program": "dft", "energy_above_hull_meV_per_atom": 0, "magnetic_order": "antiferromagnetic"}, "notes_on_the_results": {"notes": ["Two bands of one spin meet at the valence top.", "The magnetic cell is twice as large as the crystal's primitive cell. That folds the bands, so the next band can be the same one, brought from another wavevector.", "The remaining notes are on the crystal's structure and ground state.", "Learned potentials relaxed some other structures of this formula and put them higher, and DFT didn't calculate them, so one may still be lower."], "on_the_method": {"known_error": "We have no test on magnets or on bands as narrow as its holes', whose masses depend strongly on the functional and the U, and whose real carriers often hop as small polarons."}}, "run_times": {"this_property": ["r²SCAN+U single point with band energies, 2 runs (10 atoms, 7×7×7 k-mesh, spin-polarised): 9 s (bands at 1 k-point) and 12 s (bands at 22 k-points) on 4 vCPUs (AMD EPYC).", "r²SCAN+U single point with band energies, 3 runs (10 atoms, 7×7×7 k-mesh, spin-polarised): from 8 s (bands at 120 k-points) to 20 s (bands at 320 k-points) on 16 vCPUs (AMD EPYC), summing to 47 s.", "BoltzTraP2, band interpolation and Boltzmann transport (10 atoms, 14 bands, 118 irreducible k-points): 8 s on 4 vCPUs (AMD EPYC).", "Together these used 14 vCPU-minutes."]}}